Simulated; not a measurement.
{"formula": "BaSrCu3AmO7", "space_group": "Pmm2", "property": "band gap", "method": {"name": "HSE06, without phonons or spin–orbit coupling", "program": "dft", "known_error": "In our tests HSE06 left no gap in two magnets that are measured to have one of about 1 eV or more."}, "notes": ["The calculation keeps the crystal's symmetry, so it could miss a gap that needs orbitals or charges to order, or atoms to pair.", "The remaining notes are on the crystal's structure and ground state.", "Nearly all the compounds of Am from which the hull is built are copies of like elements' compounds, so a missing competing phase is likelier than usual.", "r²SCAN binds monovalent Cu in oxides too weakly against divalent Cu and the metal, by about 0.1 eV for each Cu atom in our test against measurement. So it makes Cu₂O unstable against CuO and Cu, though the real one is stable.", "A partly filled 5f shell has several states in r²SCAN, and a calculation can end in one that is up to 0.1 eV per atom above the lowest, with another gap and another ranking of the magnetic orders. In our tests against measurement, r²SCAN bound trivalent americium too weakly, by about 0.8 eV for each Am atom, and tetravalent by 0.4. So it can make americium divalent where it really isn't.", "The ground state's moments on americium are the spins alone, without the orbital moments that spin–orbit coupling brings. In trivalent americium, the usual kind, the orbital moment cancels the spin, so americium may really have no moment.", "r²SCAN puts the filled 5f levels of americium too high and the empty ones too low, which can close a gap.", "Without a U, r²SCAN can turn an insulating oxide or halide with moments into a metal.", "r²SCAN can give a metal moments that are too large, or that the real one lacks, and can choose the wrong order."], "structure": {"cell": {"a": 3.779, "b": 3.9, "c": 11.525}, "sites": [["Ba", "1a", 0, 0, 0], ["Sr", "1a", 0, 0, 0.3535], ["Cu", "1d", 0.5, 0.5, 0.1804], ["Cu", "1d", 0.5, 0.5, 0.5228], ["Cu", "1d", 0.5, 0.5, 0.8228], ["Am", "1a", 0, 0, 0.6723], ["O", "1b", 0, 0.5, 0.5471], ["O", "1b", 0, 0.5, 0.7974], ["O", "1c", 0.5, 0, 0.186], ["O", "1c", 0.5, 0, 0.5453], ["O", "1c", 0.5, 0, 0.7978], ["O", "1d", 0.5, 0.5, 0.0188], ["O", "1d", 0.5, 0.5, 0.3404]], "relaxed_in": "r²SCAN", "starting_structure": "a guess, made by putting other elements into another crystal's structure, with its cell estimated from like compounds, by learned potentials and a fit to DFT's volumes"}, "values": {"band_gap_eV": 0.0}, "ground_state": {"method": "r²SCAN", "program": "dft", "energy_above_hull_meV_per_atom": 45, "band_gap_eV": 0.0, "band_gap_with_spin_orbit_eV": 0.0, "magnetic_order": "antiferromagnetic"}, "notes_on_the_results": {"notes": ["The remaining notes are on the crystal's structure and ground state.", "One compound that might be among its lowest competing phases, Ba₈Sr₂Cu₁₅Am₅O₃₅ (structure by analogy, space group Pmm2, with 65 atoms in its primitive cell), went uncalculated, so the energy above the hull may be too low."]}, "run_times": {"this_property": ["HSE06 single point with band energies, 2 runs (26 atoms, 56 k-points, bands at 9 k-points, spin-polarised): 1.9 to 2.0 h each on 32 vCPUs (Intel Xeon).", "PBEsol+U single point, 3 runs (26 atoms, 9 k-points, spin-polarised): 38 to 65 s each on 4 vCPUs (Intel Xeon), summing to 2.6 min.", "PBEsol+U search for the lowest filling of the orbitals (26 atoms, 9 k-points, spin-polarised, light settings): 2.1 min on 4 vCPUs (Intel Xeon).", "Together these used 126 vCPU-hours."]}}